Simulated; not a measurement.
{"formula": "Zr4Os2C", "space_group": "Fd-3m", "property": "orbital make-up of the electronic states", "method": {"name": "r²SCAN, with Löwdin's projections of the states", "program": "our DFT code", "known_error": "In our tests on 61 crystals, our DFT code and VASP agreed within 0.05 eV on a centre and 1 point on a share nine times in ten, but another choice of orbitals often changes a share by 10 to 60% of itself, and typically moves a centre by 0.1 eV, or by 0.3 for an early metal's d and 0.7 for a metal's p."}, "notes": ["Our DFT code projects the states on free atoms' orbitals, made orthogonal by Löwdin's method, and our own script averages over energy, so counts and shares are approximate.", "A shell's centre is the mean energy of the middle 80% of its filled states, over all its element's atoms, and its marks are the means around their 10% and 90% points. Its count includes its share of the bonds, so a formally empty shell has one too.", "Energies are from the Fermi level, and states are counted down to −12 eV, or −17 for Zr 4d and C 2p. A shell may have gaps between its marks, so its centre is a mean and needn't be a level. Weight in a distant band can pull a mark far out, and the centre too.", "Densities of states are of both spins, and are converged to about 5%, except beside narrow peaks and in dips. Those at the Fermi level are averaged over about 0.1 eV, so beside a steep edge they take in its tail.", "The rest of the states lies in shells that aren't named, such as most elements' outer s, or in no orbital, as between the atoms. Most metals' empty p shells aren't projected on, so their neighbours' counts and shares take in part of that weight.", "These states are calculated without spin–orbit coupling, which would split Os 5d."], "structure": {"origin_choice": 2, "cell": {"a": 12.46}, "sites": [["Zr", "16c", 0, 0, 0], ["Zr", "48f", 0.4379, 0.125, 0.125], ["Os", "32e", 0.209, 0.209, 0.209], ["C", "16d", 0.5, 0.5, 0.5]], "relaxed_in": "r²SCAN", "starting_structure": "a calculated one from the Materials Project"}, "values": {"filled_shells": {"Zr 4d": {"electrons_per_atom": 2.9, "centre_eV": -2.37, "lower_mark_eV": -5.0, "upper_mark_eV": -0.5}, "Os 5d": {"electrons_per_atom": 7.0, "centre_eV": -2.45, "lower_mark_eV": -4.2, "upper_mark_eV": -0.9}, "C 2p": {"electrons_per_atom": 3.3, "centre_eV": -2.75, "lower_mark_eV": -4.4, "upper_mark_eV": -1.1}}, "states_at_the_fermi_level_per_eV_per_atom": 0.58, "mean_states_per_eV_per_atom_in_ranges_from_the_fermi_level": {"−1.5 to 0 eV": 0.78, "−0.3 to 0 eV": 0.53, "0 to 0.3 eV": 0.54, "0 to 1.5 eV": 0.69}, "shares_at_the_fermi_level_percent": {"Zr 4d": 47, "Os 5d": 28, "C 2p": 2, "the rest": 23}, "states_at_the_fermi_level_per_eV_per_atom_of_its_element": {"Zr 4d": 0.48, "Os 5d": 0.57, "C 2p": 0.076}}, "ground_state": {"method": "r²SCAN", "program": "our DFT code", "energy_above_hull_meV_per_atom": 97, "magnetic_order": "none"}, "notes_on_the_results": {"notes": ["Within 1.5 eV of the Fermi level the density of states, per eV and atom and averaged over about 0.1 eV, is highest (1.34) at +1.35 eV. Within 1.5 eV of the Fermi level it is lowest (0.40) at −0.10 eV."]}, "run_times": {"this_property": ["Our DFT code, r²SCAN single point with density of states (28 atoms, 5×5×5 k-mesh, 9×9×9 k-mesh for the density of states): 32 s on 16 vCPUs (AMD EPYC)."]}}